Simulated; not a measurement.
{"formula": "Ba12Pd5O2", "space_group": "C2/m", "property": "Bader charges", "method": {"name": "r²SCAN, with Bader's analysis of the density", "program": "our DFT code", "known_error": "In our tests on over 100 crystals, our DFT code's and VASP's mean charges of an element differed by 0.01 e in the median, and by about 0.3 e at most, in perchlorates, where our DFT code's match a calculation with all the electrons."}, "notes": ["Sites are numbered by element in the order of the structure's list, and are given only where an element's atoms differ by 0.05 e or more.", "A Bader charge is not an oxidation state: in a salt it's usually smaller, and in an alloy it also counts how the atoms share the space.", "Our own script averages the atoms' charges, and gives any maximum of the density on a bond between two like atoms of a non-metal or metalloid to those atoms.", "Electrons between the atoms, as in an electride, count as an atom's unless the density has a maximum there."], "values": {"mean_charges_e": {"Ba": 1.0, "Pd": -1.8, "O": -1.49}, "charges_of_unlike_sites_e": {"Ba1": 0.84, "Ba2": 1.19, "Ba3": 1.02, "Ba4": 0.97, "Pd1": -1.91, "Pd2": -1.76, "Pd3": -1.79}, "mean_basin_volumes_Å3": {"Ba": 35.6, "Pd": 46.4, "O": 18.2}}, "structure": {"cell": {"a": 17.831, "b": 8.168, "c": 9.945, "beta": 105.96}, "sites": [["Ba", "4i", 0.0065, 0, 0.3161], ["Ba", "4i", 0.4994, 0, 0.6925], ["Ba", "8j", 0.1524, 0.2461, 0.071], ["Ba", "8j", 0.1667, 0.2555, 0.5899], ["Pd", "2a", 0, 0, 0], ["Pd", "4i", 0.3164, 0, 0.16], ["Pd", "4i", 0.3208, 0, 0.6562], ["O", "4h", 0, 0.2489, 0.5]], "relaxed_in": "r²SCAN", "starting_structure": "a calculated one from the Alexandria database"}, "ground_state": {"method": "r²SCAN", "program": "our DFT code", "energy_above_hull_meV_per_atom": 83, "magnetic_order": "none"}, "run_times": {"this_property": ["Our DFT code, r²SCAN single point with Bader charges (19 atoms, 135 k-points): 65 s on 16 vCPUs (Intel Xeon)."]}}